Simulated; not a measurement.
{"formula": "MgSn4", "space_group": "I4/mmm", "property": "relaxed structure and formation energy", "method": {"name": "r²SCAN", "program": "dft", "known_error": "On alloys and other crystals with few anions or none in our tests, it missed measured formation enthalpies by 0.05 eV per atom and volumes by 1.5% on average. Its competing phases and elements may have used any of our builds. Put on one zero, their energies agreed within 0.13 meV per atom in nine of ten, but about one magnetic run in fifty ended in another state."}, "notes": ["A learned potential took the relaxation's first steps, and DFT finished it. No distortion of lower symmetry was looked for, except any that an order of spins or orbitals brings, so the crystal may be unstable against one.", "The values with spin–orbit coupling rest on a further run, with no atom moved. All the others leave it out.", "The hull is built from a list of measured and predicted phases of these elements, in the same method. Most of those were relaxed by a learned potential and then loosely by DFT, which in a few left the potential's cell as it was.", "The states at the Fermi level are averaged over about 0.1 eV.", "The formation energy is relative to hcp Mg and grey Sn.", "r²SCAN puts grey tin, the reference for Sn, about 0.1 eV per atom too far below white tin, the metal (against the real difference in Mehl et al., arXiv:2010.07168). So a metal's formation energy can be about 0.1 eV too high for each Sn atom, as our fit to measured intermetallics also finds, with a wide scatter. That changes its energy above the hull only where elemental Sn is a competing phase."], "values": {"formation_energy_eV_per_atom": 0.052, "energy_above_hull_meV_per_atom": 131, "cohesive_energy_eV_per_atom": 2.9, "band_gap_eV": 0.0, "states_at_fermi_level_per_eV_per_atom": 0.22, "unenhanced_sommerfeld_coefficient_mJ_per_K2_per_mol_of_atoms": 0.51, "density_g_per_cm3": 5.66, "volume_Å3_per_atom": 29.28, "magnetic_order": "none", "formation_energy_with_spin_orbit_eV_per_atom": 0.052, "band_gap_with_spin_orbit_eV": 0.0, "states_at_fermi_level_with_spin_orbit_per_eV_per_atom": 0.21, "dimensions_of_bonding": 3, "is_polar": false, "nearest_neighbours_Å": {"Sn–Sn": 2.9, "Mg–Sn": 2.96}, "neighbours": {"Mg": "12 Sn (4 at 2.96 and 8 at 3.56 Å)", "Sn": "4 Sn (2 at 2.90 and 2 at 3.05 Å) and 3 Mg (1 at 2.96 and 2 at 3.56 Å)"}, "lowest_mixture_of_other_formulas": [{"formula": "Sn", "share_of_atoms": 0.7}, {"formula": "Mg2Sn", "space_group": "Fm-3m", "share_of_atoms": 0.3, "formation_energy_eV_per_atom": -0.26, "structure_is_from": "the Materials Project"}], "energy_above_that_mixture_meV_per_atom": 131}, "structure": {"cell": {"a": 7.088, "c": 5.828}, "sites": [["Mg", "2a", 0, 0, 0], ["Sn", "8h", 0.2955, 0.2955, 0]], "relaxed_in": "r²SCAN", "before_relaxation": {"source": "a calculated one from the Alexandria database", "space_group": "I4/mmm", "cell": {"a": 7.131, "c": 5.874}, "sites": [["Mg", "2a", 0, 0, 0], ["Sn", "8h", 0.295, 0.295, 0]]}}, "notes_on_the_results": {"notes": ["Another structure of this formula, one built by analogy in space group Cmcm, lies 62 meV per atom above the crystal.", "No moments survive from a start with parallel spins."]}, "run_times": {"relaxation_and_ground_state": ["The learned potential PET-MAD, first guess at the structure, which DFT may not use (5 atoms): 12 s on 4 vCPUs (AMD EPYC).", "r²SCAN single point, 4 runs (5 atoms): from 8 s (6×6×6 k-mesh, spin-polarised, light settings) to 17 s (9×9×9 k-mesh) on 4 vCPUs (Intel Xeon), summing to 42 s.", "r²SCAN relaxation (5 atoms, 256 k-points, 5 steps): 17 s on 4 vCPUs (Intel Xeon).", "r²SCAN single point with band energies (5 atoms, 7×7×7 k-mesh, bands at 149 k-points): 15 s on 4 vCPUs (Intel Xeon).", "r²SCAN single point with density of states (5 atoms, 5×5×5 k-mesh, 10×10×10 k-mesh for the density of states): 20 s on 4 vCPUs (Intel Xeon).", "r²SCAN+SOC single point with density of states (5 atoms, 5×5×5 k-mesh, 10×10×10 k-mesh for the density of states): 10 s on 16 vCPUs (AMD EPYC).", "Together these used 9.7 vCPU-minutes."]}}